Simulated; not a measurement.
{"formula": "KNaSmTaO5", "space_group": "P4/nmm", "property": "point defect", "of": {"defect": "Ti on Ta's site"}, "method": {"name": "HSE06 supercell at one k-point, with the atoms held where r²SCAN left them after a search in PBEsol, and corrected for its size", "program": "VASP 6.6.1, with our DFT code for the band gap and the permittivities, and pydefect 0.10.1 for the correction", "known_error": "Only two deep acceptors' levels were checked, which were 0.06 and 0.13 eV deeper than measured; it binds localised holes less deeply than our study in r²SCAN, by up to 2 eV in the widest gaps."}, "notes": ["Charges from +3 to −1 were calculated, in a supercell of 72 atoms whose images lie 11.4 Å apart. There, at one mean-value k-point, away from Γ, VASP relaxed 17 defect structures with PBEsol, and then, with r²SCAN, the best at each charge that the defect held. A relaxation stops, often at its first step in the second functional, once it is predicted to gain under 4 meV more in the first or 8 meV in the second, and that gain is counted. One that runs out of steps may have up to 50 meV left. The size correction (after Kumagai and Oba) uses a static permittivity of 12.2 to 12.8 by axis.", "Where Ti has a partly filled d or f shell, its levels are less sure, since its structures and spins come from semilocal functionals, and a hybrid too can misplace such a shell.", "This Ti has no valence electron left to give once the defect's charge is −1, so at +1 the further holes are on the host's atoms. Only the nearest neighbours are listed, so longer bonds may be left out.", "In such a compound of Ta, HSE06's gap may be too wide as well as too narrow, and the levels' depths err with it.", "The remaining notes are on the crystal's structure and ground state.", "Sm is calculated as trivalent, with its 4f electrons held in the core, so their moment and levels are left out. Its PAW file is pslibrary's, regenerated with an added f projector that was set by agreement with VASP.", "Sm's empty 4f level may really lie below the conduction band, and narrow the gap.", "The gap in r²SCAN is usually too narrow, unless a real 4f level lies inside it.", "The ground state's values with spin–orbit coupling are our DFT code's without it, plus the changes that VASP finds in r²SCAN, since our DFT code can't add it with our PAW files that hold 4f electrons in the core."], "caution": "Some of these results are doubtful; see the notes after them.", "structure": {"origin_choice": 2, "cell": {"a": 5.691, "c": 8.226}, "sites": [["K", "2a", 0.75, 0.25, 0], ["Na", "2c", 0.25, 0.25, 0.2411], ["Sm", "2b", 0.75, 0.25, 0.5], ["Ta", "2c", 0.25, 0.25, 0.7407], ["O", "2c", 0.25, 0.25, 0.9649], ["O", "8j", 0.0187, 0.0187, 0.6693]], "relaxed_in": "r²SCAN", "starting_structure": "a calculated one from the Materials Project"}, "values": {"host_band_gap_eV": 5.08, "stable_charges": [1, -1], "further_charges_may_be_stable": true, "transition_levels": [{"charges": "+1/-1", "above_valence_band_eV": 1.16, "below_conduction_band_eV": 3.92}]}, "ground_state": {"method": "r²SCAN", "program": "our DFT code", "energy_above_hull_meV_per_atom": 0, "magnetic_order_without_4f_moments": "none"}, "notes_on_the_results": {"notes": ["VASP then ran HSE06 on three of the defect's structures and on the perfect cell, with the atoms held. Those are the states that were stable in r²SCAN or might become so, with any other spin that lay lowest in PBEsol but that neither of the two could hold, and the hybrid hasn't tested any other charge. The valence-band top is the perfect cell's highest level, moved by r²SCAN's step from its k-point to the true top, and the gap of 5.1 eV is HSE06's by our DFT code. These values leave out spin–orbit coupling, which hardly changes the ground state's gap. The 4f electrons of Sm are held in the core, so any band edge, level or trapping that they would bring is left out.", "As the Fermi level rises through the gap, the defect's charge goes from +1 to −1. (+1/−1) lies 1.16 eV above the valence-band top and 3.92 eV below the conduction-band bottom. It takes more than one electron at once, but there the charge 0 lies 0.10 eV higher, so near that a negative U isn't shown.", "Counting from the valence-band top, the study from r²SCAN's energies, in the same gap, has (+1/0) unsettled at 0.38 eV; (0/−1) at 1.49 eV. That study's energy at a charge of 0 isn't plain r²SCAN's, whose self-interaction tends to spread a carrier. The trapped hole's energy is taken from its orbital, as calculated in the same structure without that carrier.", "At a charge of −1, it has 5 O at 1.79 to 1.95 Å, where Ta had 5 O at 1.84 to 1.95 Å. At a charge of +1, it has 5 O at 1.79 to 2.00 Å, where Ta had 5 O at 1.84 to 1.95 Å, and one O atom has moved 1.6 Å off its site, and two O have formed a bond of 1.52 Å.", "With self-interaction taken out, the study in r²SCAN traps a hole 1.49 eV from the valence-band top, at a charge of 0. Methods can differ by half an eV or more on such a carrier, even on one structure."]}, "run_times": {"this_property": ["Our DFT code, r²SCAN single point (18 atoms, 36 k-points): 11 s on 4 vCPUs (Intel Xeon).", "Our DFT code, HSE06 single point (18 atoms, 32 k-points): 41 s on 16 vCPUs (Intel Xeon).", "Our DFT code, r²SCAN single point with band energies (18 atoms, 64 k-points, bands at 4 k-points): 17 s on 4 vCPUs (Intel Xeon).", "Our DFT code, r²SCAN DFPT Γ-point phonons, permittivity and Born charges with their ground state (18 atoms, 36 k-points): 3.5 min on 16 vCPUs (AMD EPYC).", "pydefect, finite-size charge corrections, 24 runs: 2 to 4 s each on 4 vCPUs, summing to 54 s.", "Its runs, timed or not, include those on the perfect crystal, and the semilocal search for the defect's structures."]}}